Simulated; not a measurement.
{"about": "The threshold displacement energy is the least kinetic energy that one atom of a crystal has to be given for a defect to be left behind. It decides which ions and electrons damage the crystal in plasma etching, ion implantation and electron microscopy, and it depends strongly on the direction of the kick.", "case": "Si, bonded to 4 O, in SiO2 (α-quartz structure), kicked in one direction (random direction 4, along [−0.76 1 −0.24 0.7], 9° from pointing at a bonded neighbour)", "series": ["Displacing Si, bonded to 4 O, in SiO2 (α-quartz structure), as the kick's direction (indexed in hexagonal axes) changes", "Displacing an atom A, bonded to 4 X, in crystals AX2 of the α-quartz structure, with the kick's direction fixed (random direction 4, along [−0.76 1 −0.24 0.7], 9° from pointing at a bonded neighbour), as the crystal changes"], "method": "Born–Oppenheimer molecular dynamics in r²SCAN, in VASP (plane waves to 400 eV, the PAW files Si_GW, O_GW_new, the Γ point alone, no spin, and Gaussian smearing of 0.1 eV), in a cell of 180 atoms at the lattice constants of r²SCAN. One atom of the relaxed crystal is given the kick, and our own velocity Verlet integrator moves the atoms on VASP's forces. Friction on the half of the atoms that lie farthest from the kick stands in for the rest of the crystal. A trajectory ends once every atom is back on a site of its own element, though not necessarily its first one, or once the damage has stopped changing. What is left is then relaxed, and counts as damage if an atom is still out of place and the cell lies over 0.5 eV above the perfect one. The kick is raised in strides of 20%, or more while no atom gets far, and the first stride that leaves damage is halved. Where an atom first went over 1.8 bonds and came back, at under two thirds of the threshold, the kicks 9.5% on either side are tried too.", "limits": "The nuclei are classical and start at rest, with no thermal or zero-point motion, which would blur the threshold. The electrons stay in their lowest state without spin, so excited states and doping play no part. The cell as a whole is neutral, though a vacancy and an interstitial in it can take opposite charges. Damage counts as lasting if it's still there at the end, however small the barrier to its healing, so much of it may not survive at room temperature. A stronger kick doesn't always leave more damage, and a narrow window of damage can be missed between the kicks that were tried, or below them.", "tests_of_the_method": "The cell's size, the friction and the rules for ending a trajectory were tested without DFT, on 180 thresholds in eight classical models of Si, diamond, SiC, GaN, CdTe, quartz and MgO, against longer runs in cells of about 4,000 atoms with no friction, and with the damage relaxed in both. Of the thresholds for any damage, 60% were the same and 86% within 20%, but 8% differed by over a factor of 1.5, and those for a vacancy and an interstitial did about as well. In the same models a search in steps of 9.5% found a lower window of damage in a tenth of the cases, a median 30% lower. The PAW files' errors at short range are from two free atoms' energy in r²SCAN, in VASP at 400 eV, less that with all electrons, in PySCF. Of 24 relaxed vacancy–interstitial pairs that were drawn at random (in Al2O3, AlN, GaAs, Ge, MgO, Si3N4, SiC, SiGe, SiO2), and run for 0.5 ps at about 250 K, 24 lasted. ", "lab_check": "In oxides this method missed its check against measurements. It sets r²SCAN's least threshold for a vacancy and an interstitial, over 10 to 16 directions, against one study's least threshold for each atom, as measured by irradiation with electrons: Al in Al2O3, 16.4 against 18 eV (−9%, Radiation Effects 74, 181 (1983)); O in Al2O3, 21.6 against 76 eV (−72%, Radiation Effects 74, 181 (1983)); O in MgO, 19.7 against 49 eV (−60%, J. Chem. Phys. 90, 807 (1989)). Other measurements for O in Al2O3 run from 40 to 90 eV. The median error is 60%, against a pass mark of 25%. Of the 3 pairs whose measured values differ by a factor of 1.5 or more, 3 are in the right order, against a mark of 80%, and the error in their log ratios is 81% of those ratios' size, against a mark of 50%. That is 3 of the 6 atoms that were planned, and the rest were left out for their cost and their little use in chips. Our damage may be among any element and has to last only a picosecond or less, whereas a measurement is put down to one element, and sees only defects that last far longer. The cause of the miss isn't known. These lowest pairs were each run for 0.5 ps at about 280 K and at 890 K. That of O in Al2O3 healed in one of its two runs, but the next lowest, at 23.7 eV, lasted, as did the other two.", "crystal_in_r²SCAN": {"name": "SiO2 (α-quartz structure)", "axes_in_which_directions_are_indexed_Å": {"a": [4.908, 0.0, 0.0], "b": [-2.454, 4.25, 0.0], "c": [0.0, 0.0, 5.402]}, "volume_per_atom_Å³": 12.52, "masses_Da": {"Si": 28.08, "O": 16.0}, "shortest_distance_between_the_supercell's_images_Å": 14.1, "the_struck_atom's_bonds_Å": {"O": [1.62, 1.62, 1.62, 1.62]}, "the_struck_atom's_Bader_charge": 3.23, "mean_Bader_charges": {"Si": 3.23, "O": -1.62}}, "direction": {"name": "random direction 4, along [−0.76 1 −0.24 0.7], 9° from pointing at a bonded neighbour", "unit_vector": [-0.654, 0.613, 0.443], "atoms_near_its_line": [{"element": "O", "ahead_Å": 1.6, "aside_Å": 0.22}, {"element": "Si", "ahead_Å": 2.83, "aside_Å": 1.15}, {"element": "O", "ahead_Å": 3.68, "aside_Å": 1.51}]}, "threshold_displacement_energy_in_r²SCAN": {"for_any_lasting_damage": {"eV": 28.4, "between_eV": [27.1, 29.7]}, "for_a_vacancy_and_an_interstitial": {"eV": 28.4, "between_eV": [27.1, 29.7]}, "about": "Each is the middle of the two kicks that it lies between. The second needs an empty site: one that is left over when as many sites as possible are each given an atom of their own, within 0.8 of their shortest bond, or 0.65 for an atom of another element that has a nearer site. In this open network, an atom with up to four neighbours also fills its first site while it keeps half of them, and has no bond to its own element. And a left-over site with up to four neighbours counts as empty only if the changes in all the atoms' coordination numbers, taken without sign and with 2 more for each bond between anions, add up to more than its own number of neighbours. Otherwise the network is taken to have only switched bonds. The second is usually sought up to three times the first, or 153 eV. The first also counts switched bonds and swapped atoms, if they cost over 0.5 eV. Either counts damage among any of the crystal's elements, and not only the struck one."}, "kicks_tried_in_r²SCAN": [{"kick_eV": 11.9, "outcome": "no damage: the crystal healed", "farthest_move_of_the_struck_atom_Å": 0.67, "most_kinetic_energy_of_another_atom_eV": 5.6, "fs": 141, "steps": 59, "drift_in_energy_as_percent_of_the_kick": 3.3}, {"kick_eV": 14.3, "outcome": "no damage: the crystal healed", "farthest_move_of_the_struck_atom_Å": 0.77, "most_kinetic_energy_of_another_atom_eV": 6.9, "fs": 170, "steps": 69, "drift_in_energy_as_percent_of_the_kick": 2.4}, {"kick_eV": 17.2, "outcome": "no damage: the crystal healed", "farthest_move_of_the_struck_atom_Å": 0.85, "most_kinetic_energy_of_another_atom_eV": 8.6, "fs": 217, "steps": 88, "drift_in_energy_as_percent_of_the_kick": 4.7}, {"kick_eV": 20.6, "outcome": "no damage: the crystal healed", "farthest_move_of_the_struck_atom_Å": 0.92, "most_kinetic_energy_of_another_atom_eV": 10.7, "fs": 218, "steps": 103, "drift_in_energy_as_percent_of_the_kick": 1.5}, {"kick_eV": 24.8, "outcome": "no damage: the crystal healed", "farthest_move_of_the_struck_atom_Å": 0.92, "most_kinetic_energy_of_another_atom_eV": 13.3, "fs": 244, "steps": 103, "drift_in_energy_as_percent_of_the_kick": 1.7}, {"kick_eV": 27.1, "outcome": "no damage: the crystal healed as it was relaxed", "farthest_move_of_the_struck_atom_Å": 0.82, "most_kinetic_energy_of_another_atom_eV": 14.7, "fs": 329, "steps": 134, "drift_in_energy_as_percent_of_the_kick": 2.5}, {"kick_eV": 29.7, "outcome": "damage (empty sites: 1 O; atoms between sites or sharing one: 1 O and 1 Si; atoms that are shifted, but keep their neighbours: 2 O)", "farthest_move_of_the_struck_atom_Å": 1.07, "most_kinetic_energy_of_another_atom_eV": 16.3, "stored_energy_eV": 8.96, "fs": 323, "steps": 120, "drift_in_energy_as_percent_of_the_kick": 1.3}], "course_of_the_weakest_damaging_kick_in_r²SCAN": {"kick_eV": 29.7, "columns": ["fs", "the struck atom's distance from its site, Å", "its kinetic energy, eV", "the cell's potential energy, eV"], "rows": [[3.94, 0.52, 15.61, 11.7], [5.61, 0.66, 5.89, 13.23], [7.4, 0.74, 2.06, 10.3], [11.41, 0.82, 0.93, 11.14], [16.92, 0.86, 0.76, 13.15], [24.98, 0.85, 0.19, 15.68], [37.07, 0.79, 0.07, 19.67], [56.87, 0.75, 0.01, 21.95], [82.84, 0.51, 0.49, 19.47], [123.93, 0.46, 0.87, 19.02], [185.37, 1.07, 0.13, 16.88], [278.12, 0.63, 0.1, 15.3]], "highest_potential_energy": {"eV": 22.04, "as_percent_of_the_kick": 74, "fs": 60.1, "the_struck_atom's_distance_from_its_site_Å": 0.75}, "most_kinetic_energy_of_another_atom": {"element": "O", "eV": 16.3, "fs": 7.4}, "closest_approaches_Å": {"O–O": 1.6, "O–Si": 1.14, "Si–Si": 2.44}, "error_of_the_PAW_files_for_two_free_atoms_that_close_as_percent_of_the_kick": {"O–O": 0.2, "O–Si": -0.8}}, "what_it_leaves_in_r²SCAN": {"kick_eV": 29.7, "the_struck_atom_ends": "on its own site, 0.6 Å from its start", "empty_sites": [{"element": "O", "from_the_struck_atom's_site_Å": 1.62}], "atoms_out_of_place": 4, "those_atoms": [{"atom": "another O (number 7)", "moved_Å": 4.12, "nearest_site": "O", "from_that_site_Å": 1.37, "from_the_nearest_empty_site_or_its_periodic_image_Å": 4.12, "neighbours_Å": [["Si", 1.71], ["Si", 1.84], ["Si", 1.99]]}, {"atom": "another Si (number 119)", "moved_Å": 1.42, "nearest_site": "Si", "from_that_site_Å": 1.42, "from_the_nearest_empty_site_or_its_periodic_image_Å": 3.03, "neighbours_Å": [["O", 1.58], ["O", 1.59], ["O", 1.6], ["O", 1.81]]}, {"atom": "another O (number 133)", "moved_Å": 0.94, "nearest_site": "O", "from_that_site_Å": 0.94, "from_the_nearest_empty_site_or_its_periodic_image_Å": 5.29, "neighbours_Å": [["Si", 1.63], ["Si", 1.73]], "note": "It keeps the neighbours that it started with."}, {"atom": "another O (number 3)", "moved_Å": 0.73, "nearest_site": "O", "from_that_site_Å": 0.73, "from_the_nearest_empty_site_or_its_periodic_image_Å": 2.67, "neighbours_Å": [["Si", 1.57], ["Si", 1.68]], "note": "It keeps the neighbours that it started with."}], "atoms_that_took_a_like_atom's_site": 0, "stored_energy_eV": 8.96, "stored_as_percent_of_the_kick": 30}, "energies_by_method": {"about": "Single points in VASP, without spin, on the r²SCAN structures from the kick of 29.7 eV, each less the perfect cell's energy in the same method. They show how far the methods agree on the energies behind the threshold, and aren't thresholds themselves.", "potential_energy_of_its_highest_frame": {"r²SCAN": {"eV": 22.04}, "PBEsol": {"eV": 20.0, "percent_over_r²SCAN": -9.2}, "RPBE": {"eV": 20.22, "percent_over_r²SCAN": -8.2}, "HSE06": {"eV": 22.94, "percent_over_r²SCAN": 4.1}, "with_other_settings": {"r²SCAN on four k-points": {"eV": 22.04, "percent_over_r²SCAN": 0.0}, "r²SCAN at 900 eV, with the PAW files Si_GW, O_h_GW": {"eV": 22.13, "percent_over_r²SCAN": 0.4}}, "the_methods_agree_on_its_sign": true}, "energy_stored_in_the_relaxed_damage": {"r²SCAN": {"eV": 8.96}, "PBEsol": {"eV": 8.46, "percent_over_r²SCAN": -5.7}, "RPBE": {"eV": 8.96, "percent_over_r²SCAN": -0.1}, "HSE06": {"eV": 9.42, "percent_over_r²SCAN": 5.1}, "with_other_settings": {"r²SCAN on four k-points": {"eV": 8.96, "percent_over_r²SCAN": 0.0}, "r²SCAN at 900 eV, with the PAW files Si_GW, O_h_GW": {"eV": 9.26, "percent_over_r²SCAN": 3.3}}, "the_methods_agree_on_its_sign": true}, "spin": "In r²SCAN, a start from parallel moments on the atoms around the damage finds no lower state with spin."}, "projectiles_from_r²SCAN's_threshold_for_any_damage": {"about": "The least energy with which each could hand a free atom of this element 28.4 eV, in one head-on collision. These aren't a real ion's thresholds: it loses energy on its way in and pushes on several atoms at once, but in a compound can hand on more by way of another element's atom.", "ions_eV": {"H": 212.0, "He": 65.0, "B": 35.4, "F": 29.5, "Ar": 29.3, "As": 35.8, "Xe": 48.9}, "electron_keV": 284.0}, "structures": {"about": "Lengths are in Å, positions are Cartesian, and atoms are counted from 0.", "primitive_cell": {"symbols": ["Si", "Si", "Si", "O", "O", "O", "O", "O", "O"], "cell": [[4.9076, 0.0, 0.0], [-2.4538, 4.2501, 0.0], [0.0, 0.0, 5.4025]], "positions": [[2.2936, 0.0, 3.6016], [3.7608, 1.9863, 1.8008], [1.307, 2.2638, 0.0], [-1.0976, 3.095, 2.9776], [0.3223, 1.752, 1.1768], [0.7753, 3.6532, 4.7784], [3.2291, 0.5969, 2.4248], [1.3562, 1.1551, 4.2256], [2.7761, 2.4981, 0.624]]}, "struck_atom_of_the_primitive_cell": 0, "supercell_in_primitive_vectors": [[-1, -3, 1], [3, 1, -1], [0, 2, 2]], "struck_atom_of_the_supercell": {"number": 0, "starts_at": [7.2, -8.5, 9.005]}, "supercell_after_the_kick_of_29.7_eV": {"symbols": ["Si", "Si", "Si", "O", "O", "O", "O", "O", "O", "Si", "Si", "Si", "O", "O", "O", "O", "O", "O", "Si", "Si", "Si", "O", "O", "O", "O", "O", "O", "Si", "Si", "Si", "O", "O", "O", "O", "O", "O", "Si", "Si", "Si", "O", "O", "O", "O", "O", "O", "Si", "Si", "Si", "O", "O", "O", "O", "O", "O", "Si", "Si", "Si", "O", "O", "O", "O", "O", "O", "Si", "Si", "Si", "O", "O", "O", "O", "O", "O", "Si", "Si", "Si", "O", "O", "O", "O", "O", "O", "Si", "Si", "Si", "O", "O", "O", "O", "O", "O", "Si", "Si", "Si", "O", "O", "O", "O", "O", "O", "Si", "Si", "Si", "O", "O", "O", "O", "O", "O", "Si", "Si", "Si", "O", "O", "O", "O", "O", "O", "Si", "Si", "Si", "O", "O", "O", "O", "O", "O", "Si", "Si", "Si", "O", "O", "O", "O", "O", "O", "Si", "Si", "Si", "O", "O", "O", "O", "O", "O", "Si", "Si", "Si", "O", "O", "O", "O", "O", "O", "Si", "Si", "Si", "O", "O", "O", "O", "O", "O", "Si", "Si", "Si", "O", "O", "O", "O", "O", "O", "Si", "Si", "Si", "O", "O", "O", "O", "O", "O"], "cell": [[2.4538, -12.7503, 5.4025], [12.269, 4.2501, -5.4025], [-4.9076, 8.5002, 10.8049]], "positions": [[7.56, -8.89, 8.84], [8.61, -6.37, 7.18], [6.02, -6.3, 5.51], [4.44, -5.67, 8.61], [5.09, -6.93, 6.62], [5.94, -4.48, 10.38], [8.09, -7.73, 7.98], [2.27, -6.73, 8.82], [7.52, -5.97, 6.1], [4.95, -4.27, 9.08], [6.28, -2.2, 7.24], [3.76, -1.97, 5.47], [1.31, -1.23, 8.43], [2.77, -2.5, 6.62], [3.25, -0.66, 10.13], [5.84, -3.6, 7.91], [3.82, -3.2, 9.6], [5.23, -1.74, 6.1], [4.67, -4.3, 14.32], [6.25, -2.29, 12.5], [3.72, -2.06, 10.75], [1.37, -1.17, 13.79], [2.75, -2.54, 11.95], [3.2, -0.56, 15.61], [5.75, -3.91, 12.97], [4.0, -2.93, 14.8], [5.19, -1.81, 11.41], [2.33, -0.04, 3.63], [3.8, 1.77, 1.66], [1.26, 2.23, 0.04], [-1.11, 3.04, 3.04], [0.25, 1.66, 1.15], [0.87, 3.7, 4.8], [3.31, 0.43, 2.4], [1.41, 1.18, 4.13], [2.76, 2.39, 0.64], [2.26, -0.06, 8.99], [3.74, 1.9, 7.18], [1.32, 2.28, 5.33], [-1.08, 3.11, 8.26], [0.33, 1.7, 6.49], [0.8, 3.61, 10.09], [3.18, 0.53, 7.8], [1.32, 1.09, 9.62], [2.82, 2.42, 5.96], [2.24, 0.04, 14.42], [3.73, 1.99, 12.59], [1.31, 2.24, 10.76], [-1.15, 3.18, 13.73], [0.34, 1.81, 11.99], [0.61, 3.61, 15.68], [3.19, 0.61, 13.23], [1.3, 1.17, 15.04], [2.81, 2.44, 11.33], [-0.16, 4.24, 8.95], [1.18, 6.3, 7.15], [-1.09, 6.3, 5.17], [-3.62, 7.35, 8.39], [-1.96, 6.25, 6.67], [-1.7, 7.88, 10.17], [0.81, 4.9, 7.83], [-1.09, 5.36, 9.64], [0.38, 6.69, 5.85], [-0.2, 4.27, 14.46], [1.27, 6.27, 12.65], [-1.17, 6.49, 10.8], [-3.51, 7.27, 13.87], [-2.14, 5.96, 11.98], [-1.65, 7.95, 15.66], [0.79, 4.88, 13.33], [-1.12, 5.47, 15.05], [0.28, 6.76, 11.47], [9.61, -4.27, 3.56], [11.04, -2.26, 1.74], [8.59, -2.04, -0.04], [6.25, -1.1, 3.01], [7.63, -2.45, 1.18], [8.24, -0.58, 4.72], [10.52, -3.66, 2.37], [8.71, -3.12, 4.24], [10.07, -1.78, 0.53], [9.77, -4.17, 8.96], [11.26, -2.22, 7.16], [8.75, -1.98, 5.39], [6.3, -1.09, 8.42], [7.74, -2.38, 6.59], [8.14, -0.55, 10.26], [10.75, -3.65, 7.79], [8.85, -2.99, 9.56], [10.24, -1.79, 5.97], [7.27, 0.01, 3.58], [8.68, 2.01, 1.77], [6.25, 2.29, -0.11], [4.04, 2.87, 2.88], [5.25, 1.57, 0.96], [5.67, 3.63, 4.88], [8.14, 0.6, 2.35], [6.38, 1.23, 4.23], [7.67, 2.52, 0.6], [7.22, 0.06, 9.07], [8.72, 2.07, 7.31], [6.27, 2.2, 5.51], [3.82, 3.02, 8.35], [5.24, 1.64, 6.6], [5.61, 3.68, 10.22], [8.18, 0.68, 7.93], [6.26, 1.2, 9.68], [7.69, 2.56, 6.14], [7.18, -0.07, 14.37], [8.64, 2.01, 12.64], [6.2, 2.31, 10.86], [3.7, 3.13, 13.72], [5.23, 1.76, 12.04], [5.63, 3.54, 15.49], [8.0, 0.59, 13.15], [6.14, 0.97, 15.04], [7.66, 2.59, 11.46], [4.69, 4.21, 9.01], [6.29, 6.26, 7.4], [3.73, 7.55, 6.36], [1.11, 7.47, 8.32], [2.78, 6.33, 6.77], [3.17, 7.84, 10.04], [5.62, 4.87, 7.85], [3.68, 5.33, 9.61], [5.25, 7.14, 6.49], [14.51, -4.17, 3.65], [15.91, -2.5, 2.19], [13.69, -1.92, 0.18], [11.01, -1.11, 2.87], [12.51, -2.48, 1.13], [12.95, -0.79, 4.65], [15.7, -4.13, 2.37], [13.31, -3.76, 4.81], [15.07, -1.74, 0.96], [12.04, -0.07, 3.56], [13.55, 1.95, 1.82], [11.16, 2.27, -0.01], [8.68, 3.12, 2.95], [10.14, 1.79, 1.15], [10.57, 3.62, 4.77], [12.96, 0.57, 2.38], [11.15, 1.1, 4.27], [12.6, 2.55, 0.64], [12.07, -0.01, 9.0], [13.56, 1.98, 7.2], [11.12, 2.24, 5.41], [8.74, 3.22, 8.45], [10.16, 1.8, 6.64], [10.65, 3.65, 10.22], [13.01, 0.61, 7.84], [11.13, 1.14, 9.64], [12.59, 2.52, 6.02], [9.66, 4.25, 3.59], [11.13, 6.2, 1.73], [8.6, 6.42, -0.06], [6.31, 7.47, 2.94], [7.56, 5.98, 1.12], [8.15, 7.92, 4.78], [10.64, 4.83, 2.45], [8.68, 5.39, 4.2], [10.06, 6.56, 0.59], [9.73, 4.33, 9.09], [11.13, 6.27, 7.2], [8.65, 6.5, 5.38], [6.55, 7.16, 8.71], [7.62, 5.99, 6.53], [8.37, 8.04, 10.36], [10.67, 4.88, 7.88], [8.89, 5.54, 9.72], [10.13, 6.67, 5.99], [7.38, 8.47, 9.17], [8.69, 10.44, 7.26], [6.28, 10.8, 5.38], [3.85, 11.4, 8.39], [5.24, 10.17, 6.48], [5.74, 12.12, 10.08], [8.17, 9.03, 7.87], [6.34, 9.59, 9.68], [7.68, 11.01, 6.13]]}}, "run_times": ["r²SCAN relaxation of the crystal's own cell in VASP (9 atoms): 445 s on 16 vCPUs (AMD EPYC).", "r²SCAN relaxation in VASP (180 atoms): 1,150 s on 32 vCPUs (AMD EPYC).", "a leg of a r²SCAN trajectory in VASP, 20 runs (180 atoms): 587 to 4,048 s each on 32 vCPUs (AMD EPYC, Intel Xeon).", "r²SCAN relaxation after a trajectory, in VASP, 2 runs (180 atoms): 1,762 to 2,126 s each on 32 vCPUs (AMD EPYC).", "single points in VASP (r²SCAN, PBEsol, RPBE), 3 runs (180 atoms): 239 to 1,418 s each on 32 vCPUs (AMD EPYC, Intel Xeon).", "single point in VASP (r²SCAN), 7 runs (180 atoms): 302 to 2,550 s each on 32 vCPUs (AMD EPYC, Intel Xeon).", "single points in VASP (r²SCAN, HSE06), 3 runs (180 atoms): 1,375 to 2,468 s each on 32 vCPUs (AMD EPYC, Intel Xeon).", "r²SCAN single point in VASP, with Bader's charges by critic2 (180 atoms): 228 s on 32 vCPUs (Intel Xeon)."]}